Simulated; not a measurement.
{"formula": "MnVSbO6", "space_group": "Pbcn", "property": "orbital make-up of the electronic states", "method": {"name": "r²SCAN+U (U = 1.7 eV on Mn and 1 eV on V), with Löwdin's projections of the states", "program": "our DFT code", "known_error": "In our tests on eleven compounds of Cr to Ni, VASP's U, which acts on other orbitals than our DFT code's, gave the d states 1 to 9 points more of the valence edge, in one made the lowest empty state another band's, and moved the d states' centre up by up to 0.4 eV and the anion's p down by up to 0.6 in the five where those were compared, while another choice of orbitals often changes a share by 10 to 60% of itself."}, "notes": ["Our DFT code projects the states on free atoms' orbitals, made orthogonal by Löwdin's method, and our own script averages over energy, so counts and shares are approximate.", "A shell's centre is the mean energy of the middle 80% of its filled states, over all its element's atoms, and its marks are the means around their 10% and 90% points. Its count includes its share of the bonds, so a formally empty shell has one too.", "What a shell has below the lowest energy that is counted, as in the 2s bands of N, O and F, is left out, so its count can be short.", "Energies are from the valence-band top, and states are counted down to −12 eV, or −17 for Sb 5s. A shell may have gaps between its marks, so its centre is a mean and needn't be a level. Weight in a distant band can pull a mark far out, and the centre too.", "The U lowers the filled states of the shell that it acts on and raises the empty ones, so these figures depend on its size.", "The shares of the highest filled and the lowest empty state are means over any states that are degenerate with them. Those within 0.3 eV can differ, since a flatter band nearby can outweigh that state.", "The rest of the states lies in shells that aren't named, such as most elements' outer s, or in no orbital, as between the atoms. Most metals' empty p shells aren't projected on, so their neighbours' counts and shares take in part of that weight.", "These states are calculated without spin–orbit coupling, which would split Sb 5p.", "The remaining notes are on the crystal's structure and ground state.", "In our tests on oxides of divalent Mn or Ni, the gap in r²SCAN with a U was mostly too narrow, by up to 1.8 eV.", "r²SCAN+U can choose the wrong magnetic order, or give one to a crystal that really has none."], "caution": "The crystal's structure or ground state is in some doubt; see the notes after the results.", "structure": {"cell": {"a": 4.658, "b": 17.191, "c": 4.96}, "sites": [["Mn", "4c", 0, 0.0583, 0.25], ["V", "4c", 0, 0.3983, 0.25], ["Sb", "4c", 0, 0.7184, 0.25], ["O", "8d", 0.204, 0.3673, 0.5573], ["O", "8d", 0.2453, 0.2947, 0.0752], ["O", "8d", 0.2485, 0.4571, 0.1111]], "relaxed_in": "r²SCAN+U (U = 1.7 eV on Mn and 1 eV on V)", "starting_structure": "a measured one from the Crystallography Open Database"}, "values": {"filled_shells": {"Mn 3d": {"electrons_per_atom": 5.1, "centre_eV": -2.67, "lower_mark_eV": -5.3, "upper_mark_eV": -0.6}, "V 3d": {"electrons_per_atom": 2.9, "centre_eV": -4.58, "lower_mark_eV": -6.3, "upper_mark_eV": -2.0}, "Sb 5s": {"electrons_per_atom": 0.7, "centre_eV": -9.67, "lower_mark_eV": -11.0, "upper_mark_eV": -6.6}, "Sb 5p": {"electrons_per_atom": 1.0, "centre_eV": -6.34, "lower_mark_eV": -8.1, "upper_mark_eV": -4.1}, "O 2p": {"electrons_per_atom": 5.0, "centre_eV": -4.02, "lower_mark_eV": -6.7, "upper_mark_eV": -2.0}}, "shares_within_0.3_eV_of_the_valence_band_top_percent": {"Mn 3d": 47, "O 2p": 46, "V 3d": 3, "the rest": 3}, "shares_within_0.3_eV_of_the_conduction_band_bottom_percent": {"V 3d": 66, "O 2p": 20, "Sb 5s": 3, "Mn 3d": 1, "the rest": 9}, "shares_of_the_highest_filled_state_percent": {"O 2p": 49, "Mn 3d": 47, "V 3d": 1, "the rest": 2}, "shares_of_the_lowest_empty_state_percent": {"V 3d": 58, "O 2p": 17, "Sb 5s": 9, "Mn 3d": 1, "the rest": 15}, "other_spins_edge_below_the_valence_band_top_eV": 1.69, "other_spins_edge_above_the_conduction_band_bottom_eV": 0.45, "top_and_bottom_have_opposite_spins": false}, "ground_state": {"method": "r²SCAN+U", "program": "our DFT code", "energy_above_hull_meV_per_atom": 0, "magnetic_order": "ferromagnetic", "kind_of_order_is_decided_in_this_method": false}, "notes_on_the_results": {"notes": ["The remaining notes are on the crystal's structure and ground state.", "The magnetic order is undecided, since the lowest states are too close to rank with confidence."]}, "run_times": {"this_property": ["Our DFT code, r²SCAN+U single point with density of states (36 atoms, 90 k-points, 528-point k-mesh for the density of states, spin-polarised): 2.3 min on 16 vCPUs (AMD EPYC)."]}}